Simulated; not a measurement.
{"formula": "Nb3SeS3", "space_group": "P6_3/m", "property": "optical response and colour of a metal", "method": {"name": "r²SCAN", "program": "dft", "known_error": "In our tests on 21 metals, its reflectance near 633 nm missed the measured one by 4 percentage points in the median, but by 19 to 28 in copper, TiN and AuAl₂, and in an earlier test by 38 in VN."}, "notes": ["The spectrum is that of independent particles, without local fields or spin–orbit coupling. The free electrons' damping isn't calculated, but taken as 0.1 eV. The transitions between bands are smeared by 0.1 eV, and their lifetimes, which would smooth peaks and dips, are left out.", "A reflectance is a flat surface's at normal incidence, and the colour is that of its mirror reflection in daylight. They and ε are means over polarisations. The film is free-standing and has that mean ε, and the sunlight is AM1.5G. The sphere is far smaller than the wavelength, and a value for a range is a mean over photon energy.", "The lowest plasmon is taken as the first energy at which ε₁ rises through zero with an ε₂ under 2, or under 5 if that zero is sharp. The strongest peak of energy loss can lie far higher. Over 8 eV ε₁ often grazes zero, so the plasmon can be many eV wide, and another zero could have counted. Its energy hasn't been tested against measurement."], "structure": {"cell": {"a": 9.824, "c": 3.442}, "sites": [["Nb", "6h", 0.4799, 0.104, 0.25], ["Se", "2c", "1/3", "2/3", 0.25], ["S", "6h", 0.3517, 0.2891, 0.25]], "relaxed_in": "r²SCAN", "starting_structure": "a calculated one, made by putting other elements into a structure from the Materials Project or the Crystallography Open Database and relaxing it with the learned potential PET-OMat"}, "values": {"unscreened_plasma_energy_of_free_electrons_eV": 1.57, "least_unscreened_plasma_energy_over_polarisations_eV": 0.77, "polarisation_of_plasmon_and_onset": "along c", "lowest_plasmon_eV": 9.15, "interband_onset_eV": null, "reflectance_percent": {"450 nm": 41, "550 nm": 43, "633 nm": 39, "650 nm": 39}, "permittivity_at_633_nm": {"ε1": 10, "ε2": 9.1}, "interband_ε2": {"0.5 eV": 17, "0.75 eV": 6.2, "1 eV": 6.2, "1.25 eV": 7.9, "1.5 eV": 11, "2 eV": 8.7, "3 eV": 10, "5 eV": 10}, "colour_CIELAB": {"L*": 71, "a*": -4, "b*": 1, "C*": 4}, "sunlight_absorbed_by_an_opaque_piece_percent": 61, "daylight_through_a_10_nm_film_percent": 32, "width_of_hyperbolic_range_eV": 0.0, "absorption_of_a_small_sphere_in_water_um2_per_um3": {"400 to 700 nm": 12, "700 to 1350 nm": 3.8}, "mean_interband_ε2_from_800_to_2500_nm": 8.6}, "ground_state": {"method": "r²SCAN", "program": "dft", "energy_above_hull_meV_per_atom": 38, "magnetic_order": "none"}, "notes_on_the_results": {"notes": ["The free electrons' plasma energy is 1.57 eV (0.8 across c and 2.5 along c). The plasmon is given for light polarised along c, where the crystal conducts best. That polarisation's ε₁ first rises through zero at 0.78 eV, but with an ε₂ of 8.7 that is too damped to count as a plasmon. The lowest zero that is sharp, or has little loss, is the plasmon at 9.15 eV.", "Up to 8 eV, the mean ε₂ of the transitions between bands has local peaks of 16 at 2.4 eV and 10 at 5.1 eV. For light polarised along c, the ε₂ of the transitions between bands is already over 1 at 0.3 eV, the lowest energy that is looked at, so no onset is given. A clear window, in which it stays under 1 just above the plasmon, is looked for only where the plasmon lies under 5 eV.", "At 633 nm, depending on the polarisation, it reflects 36% across c and 46% along c, a contrast of 10 points.", "The absorption of a small sphere of it in water has no strong, clear peak between 0.5 and 5 eV, but rises to 32 μm² per μm³ by 5 eV. The sphere's plasmon needs ε₁ near −3.5 and a small ε₂.", "From 5.12 eV to 6.90 eV, ε₁ is negative for one polarisation and positive for another, and that is the widest of several such stretches. But to count as hyperbolic it has to be larger in size than ε₂ in both, and no such range is 0.05 eV wide. Within that stretch it comes nearest at 6.27 eV, where ε is 1.9 + 9.5i across c and −1.6 + 7.8i along c."]}, "run_times": {"this_property": ["r²SCAN single point with independent-particle optics (14 atoms, 325 k-points, 188 bands, k·p interpolation between the k-points): 1.9 min on 4 vCPUs (AMD EPYC)."]}}